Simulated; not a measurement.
{"formula": "LaAlO3", "space_group": "R-3c", "property": "a dopant's or impurity's charge states, levels and formation energy", "of": {"defect": "H on O's site"}, "series": ["Guests on O's site in LaAlO3 (R-3c)", "H on O's site in different crystals"], "results": {"r²SCAN": {"method": {"name": "r²SCAN supercell at one k-point, searched from several starting structures in PBEsol, corrected for its size, and set against HSE06's band edges, with the energies of the states that are stable or nearly so from a larger supercell of 200 atoms", "program": "VASP 6.6.1 for the supercells and the alignment of the band edges, and our DFT code for the host's permittivities, gap in HSE06 and competing phases, with our own scripts for the search, the relaxations and the size correction", "known_error": "As it's run here, 16 levels of single donors were 0.12 eV from measured ones on average, or 39% of their mean depth. It gave no value for 4 more, which may be the harder ones. The tests of the method as it's run here weren't blind: the calculation, and our rules for which values count, were refined after results on those cases had been seen, though nothing was fitted to them. With earlier builds and no larger supercell, a blind test missed our pass mark on 20 donors, whose depths were 0.15 eV from measured ones on average (75% of the mean depth). Formation energies were checked only for 8 interstitial 3d metals in Si, and were 0.43 eV (16%) from measured ones on average, and mostly too low.", "formation_energies": "They are VASP's, all lowered by 0.14 eV, which is our DFT code's difference from it on single points at a charge of +1, each with its own elements. That is because VASP's PAW files here are lighter."}, "values": {"host_band_gap_in_HSE06_eV": 5.32, "stable_charges": [1, 0], "further_charges_may_be_stable": true, "transition_levels": [{"charges": "+1/0", "above_valence_band_eV": null, "below_conduction_band_eV": null}], "formation_energy_with_fermi_level_at_valence_band_top_eV": {"+1": -3.58, "0": null, "-1": 7.74}, "formation_energy_with_fermi_level_in_mid_gap_eV": -0.92, "growth_for_these_energies": {"favours_the_defect": "most", "chemical_potentials_from_elements_at_0_K_eV": {"H": -0.71, "O": -5.6}, "in_equilibrium_with": ["H₂ gas at 1000 K and 1 bar", "solid LaAl₂ from the Materials Project", "solid LaHO from the Materials Project"]}}, "bader_charges": {"method": "Bader's partition of r²SCAN's density in our DFT code, on VASP's structures and spins, in units of e. They are usually much smaller than formal charges.", "by_the_cell's_charge": {"+1": {"guest": -0.76, "atom_that_it_replaces": -1.58, "nearest_neighbours": [{"element": "La", "count": 4, "mean_charge": 2.14, "in_the_perfect_crystal": 2.15}, {"element": "Al", "count": 2, "mean_charge": 2.58, "in_the_perfect_crystal": 2.6}]}}}, "second_code": {"method": "Our DFT code repeated the stable states in r²SCAN as single points on VASP's structures and spins, with its own PAW files and its own energies of the elements. It then searched each for a lower electronic state, with the spin free and the atoms held. The structures, the band edges, any change in a larger supercell and any hydrogen-like estimate are taken from the first calculation, so those aren't checked.", "formation_energy_from_the_elements_in_mid_gap": {"VASP_eV": 4.12, "dft_eV": 3.98, "difference_as_percent": -3.3}, "search_by_charge": {"+1": "It found no state more than 0.05 eV lower."}}}, "HSE06": {"method": {"name": "HSE06 supercell at one k-point, with the atoms relaxed from where r²SCAN left them after a search in PBEsol, and corrected for its size, with r²SCAN's changes of energy in a larger supercell of 200 atoms", "program": "Our DFT code, after the semilocal runs in VASP 6.6.1, with our own scripts for the search, the relaxations and the size correction", "known_error": "As it's run here, 19 levels of single donors were 0.10 eV from measured ones on average, or 32% of their mean depth. It gave no value for 1 more, which may be the harder ones. The tests of the method as it's run here weren't blind: the calculation, and our rules for which values count, were refined after results on those cases had been seen, though nothing was fitted to them. With an earlier build of VASP, no larger supercell and the atoms held, a blind test missed our pass mark on 20 donors, whose depths were 0.13 eV from measured ones on average (59% of the mean depth)."}, "values": {"host_band_gap_eV": 5.48, "stable_charges": [1, 0], "further_charges_may_be_stable": true, "transition_levels": [{"charges": "+1/0", "above_valence_band_eV": null, "below_conduction_band_eV": null}]}}, "DD-RSH-CAM": {"method": {"name": "DD-RSH-CAM supercell at one k-point, with the atoms relaxed from where r²SCAN left them after a search in PBEsol, and corrected for its size, with r²SCAN's changes of energy in a larger supercell of 200 atoms", "program": "Our DFT code, after the semilocal runs in VASP 6.6.1, with our own scripts for the search, the relaxations and the size correction", "known_error": "As it's run here, 20 levels of single donors were 0.15 eV from measured ones on average, or 50% of their mean depth, and mostly too deep. The tests of the method as it's run here weren't blind: the calculation, and our rules for which values count, were refined after results on those cases had been seen, though nothing was fitted to them. With an earlier build of VASP, no larger supercell and the atoms held, a blind test missed our pass mark on 17 donors, whose depths were 0.19 eV from measured ones on average (79% of the mean depth)."}, "values": {"host_band_gap_eV": 6.42, "stable_charges": [1, 0], "further_charges_may_be_stable": true, "transition_levels": [{"charges": "+1/0", "above_valence_band_eV": null, "below_conduction_band_eV": null}]}}}, "agreement": "The functionals r²SCAN, HSE06 and DD-RSH-CAM agree that this defect can turn positive (a donor level), and that it is stable at a charge of +1 and 0. A level counts here however deep it is, and needn't dope the crystal. Further charges may be stable in each. No level has a value in two of them. Levels that aren't settled in r²SCAN, HSE06 and DD-RSH-CAM are left out of this comparison, and may differ more. These results aren't independent: the hybrids start from r²SCAN's structures and spins, or from each other's, and try no other charge, and r²SCAN takes HSE06's band edges.", "formation_energy_from_the_elements_in_mid_gap": {"about": "The guest comes from its element at 0 K, and any atom that it replaces returns to its own, so no compound limits their chemical potentials. The Fermi level is in the middle of HSE06's gap, and each method has its own lowest charge there. The elements have r²SCAN's structures and magnetic orders in each method, but for weak moments and moves worth under 0.05 eV, and any change that r²SCAN found in a larger supercell is added in each. Unless it's noted otherwise, the r²SCAN and rev-vdW-DF2 values are VASP's, shifted by our DFT code's difference from it on single points in r²SCAN. The HSE06 value comes from the same code and supercells as its levels, with no dispersion forces. The rev-vdW-DF2 value comes from single points in VASP on r²SCAN's structures and spins, at each charge within 0.5 eV of the lowest in r²SCAN. HSE06's and rev-vdW-DF2's formation energies haven't been checked against measurements.", "r²SCAN": {"program": "VASP, shifted towards our DFT code", "charge": 1, "energy_eV": 3.98}, "HSE06": {"program": "our DFT code", "charge": 1, "energy_eV": 3.83, "by_charge_with_fermi_level_at_valence_band_top_eV": {"+1": 1.09}}, "rev-vdW-DF2": {"program": "VASP, shifted towards our DFT code", "charge": 1, "energy_eV": 4.02}, "agreement": {"on_the_sign": "they agree", "spread_eV": 0.19, "spread_as_percent_of_the_mean_size": 5}}, "explaining_quantities": {"about": "These are for the first supercell, and the charges that came out stable, except those whose energy is only an estimate. Each functional relaxes from the last one's structure, and stops once it's predicted to gain under 8 meV more (16 in r²SCAN, after its first step), so distances may be a few hundredths of an Å off its own minimum, or still the last one's. One k-point can split bonds that should be equal, by as much as 6% for a soft centre in a narrow gap, and so a splitting of that size doesn't show a real distortion. A guest's move off its site may be false too. Orbitals are Kohn–Sham ones at the supercell's one k-point, which misses the band edges, and count from that functional's own valence-band top with no correction for the cell's charge, so they aren't transition levels. The nearest atoms needn't all be bonded.", "host_band_edges_on_r²SCAN's_structure_with_the_mean_potentials_aligned": {"r²SCAN": {"valence_band_top_eV": 0.0, "conduction_band_bottom_eV": 4.39}, "HSE06": {"valence_band_top_eV": -0.78, "conduction_band_bottom_eV": 4.54}}, "host_static_permittivity_in_r²SCAN_principal_values": [26.1, 26.1, 29.2], "r²SCAN": {"moments_and_shares": "within VASP's atomic spheres", "nearest_atoms_of_the_replaced_atom_Å": {"Al": [1.9, 1.9]}, "by_charge": {"+1": {"no_atom_moved_in_this_functional": true, "nearest_atoms_Å": {"Al": [1.99, 2.0]}, "guest_off_its_site_Å": 0.01, "largest_move_of_a_host_atom_Å": 0.09, "the_cell's_moment_μB": 0, "highest_filled_orbital": {"eV": -0.14, "percent_on_the_guest": 1}, "lowest_empty_orbital": {"eV": 4.67, "percent_on_the_guest": 0}}}}, "HSE06": {"moments_and_shares": "Hirshfeld's and Voronoi's, in our DFT code", "nearest_atoms_of_the_replaced_atom_Å": {"Al": [1.9, 1.91]}, "by_charge": {"+1": {"nearest_atoms_Å": {"Al": [2.0, 2.01]}, "guest_off_its_site_Å": 0.01, "largest_move_of_a_host_atom_Å": 0.1, "the_cell's_moment_μB": 0, "highest_filled_orbital": {"eV": -0.1, "percent_on_the_guest": 11}, "lowest_empty_orbital": {"eV": 5.81, "percent_on_the_guest": 2}}}}, "DD-RSH-CAM": {"moments_and_shares": "Hirshfeld's and Voronoi's, in our DFT code", "nearest_atoms_of_the_replaced_atom_Å": {"Al": [1.9, 1.91]}, "by_charge": {"+1": {"nearest_atoms_Å": {"Al": [2.01, 2.02]}, "guest_off_its_site_Å": 0.01, "largest_move_of_a_host_atom_Å": 0.11, "the_cell's_moment_μB": 0, "highest_filled_orbital": {"eV": -0.04, "percent_on_the_guest": 20}, "lowest_empty_orbital": {"eV": 6.82, "percent_on_the_guest": 2}}}}}, "structure": {"host": {"relaxed_in": "r²SCAN", "relaxed_by": "our DFT code", "cell": {"a": 5.369, "c": 13.111}, "sites": [["La", "6a", 0, 0, 0.25], ["Al", "6b", 0, 0, 0], ["O", "18e", 0.47, 0, 0.25]], "starting_structure": "a measured one from the Crystallography Open Database"}, "defect_in_r²SCAN": {"supercell_vectors_Å": [[-5.369, 3.1, 8.74], [-5.369, -3.1, -8.74], [0.0, -6.199, 8.74]], "the_16_nearest_atoms_from_the_guest_by_charge_Å": {"+1": [["Al", 0.16, -1.62, -1.15], ["Al", 0.16, 1.63, 1.14], ["La", -2.58, 0.01, -0.01], ["O", -1.26, -0.86, -2.13], ["O", -1.26, 0.88, 2.12], ["O", 1.39, 0.62, 2.13], ["O", 1.4, -0.61, -2.14], ["O", 1.54, 2.14, -0.03], ["O", 1.54, -2.14, 0.02], ["O", -1.1, 2.41, -0.03], ["O", -1.1, -2.41, 0.01], ["La", 0.14, -1.57, 2.21], ["La", 0.14, 1.58, -2.22], ["La", 2.87, 0.01, 0.0], ["O", -2.38, -1.54, 2.18], ["O", -2.38, 1.57, -2.21]]}}}, "notes": {"on all the methods": ["Charges from +1 to −1 were calculated, in a supercell of 80 atoms whose images lie 10.7 Å apart. There, at one mean-value k-point, away from Γ, VASP relaxed 17 defect structures with PBEsol, and then, with r²SCAN, the best at each charge that the defect held. A relaxation stops, often at its first step in the second functional, once it is predicted to gain under 4 meV more in the first or 8 meV in the second (16 after its first step), and that gain is counted. One that runs out of steps may have up to 50 meV left. The size correction (after Kumagai and Oba) uses a static permittivity of 26 to 29 by axis. Of the structures in PBEsol, 4 began from random distortions, at a charge of +1. Where PBEsol left other forms near the best there, the lowest few were relaxed in r²SCAN too. Last, two in PBEsol began from the best structure of a nearby charge. That stage found no clearly lower state that is counted.", "Much of the conduction-band bottom lies on La, whose 4f levels r²SCAN misplaces, so the defect's levels are less sure than usual. At a charge of −1 the extra electrons spread widely from each of the search's usual starting structures that settled in PBEsol, whose conduction band lies too low. So three distorted starting structures were relaxed again at a k-point where that band lies 0.27 eV higher. The lowest structure that kept those electrons localised was relaxed in r²SCAN at the usual k-point, and kept them there too.", "Only the nearest neighbours are listed, so longer bonds may be left out.", "Every value leaves out spin–orbit coupling, which in r²SCAN hardly changes the host's gap.", "The host was relaxed with its symmetry kept. On a coarser k-mesh that both codes took, VASP's gap with the supercell's PAW files differs from our DFT code's in HSE06 by +0.005 eV (+0.1%), and in DD-RSH-CAM by +0.012 eV (+0.2%).", "DD-RSH-CAM's share of exact exchange comes from the electronic permittivity in r²SCAN, and wasn't made self-consistent. Fitted to the screening in the random-phase approximation on r²SCAN's bands, its inverse range is 1.53 Å⁻¹.", "The search can still miss a lower structure. In 91 settled defects of a random sample, twelve further random starting structures at each charge that they held lowered the least energy at some Fermi level by over 0.1 eV in 11, in r²SCAN's first supercell. The median of those falls was 0.4 eV (17% of the gap), and the largest 1.9 eV. Counting unstable charges too, 27 of 424 states fell by over 0.1 eV. This record's values include no such further random structures.", "To scale any error here, 0.1 eV is 1.9% of this crystal's gap in HSE06. The tests and other runs of ours that the methods' notes cite mostly used earlier builds of the programs."], "on r²SCAN": ["Aligned by the mean electrostatic potential, HSE06's valence-band top lies 0.78 eV below r²SCAN's, and its conduction-band bottom 0.14 eV above r²SCAN's, whose gap is 4.39 eV with the supercell's settings. Unless it is said below, a deep level stays put while those edges move, so its depth changes by that edge's shift.", "With r²SCAN, VASP also relaxed the states that are stable or nearly so in a larger supercell, of 200 atoms whose images lie 14.2 Å apart, and corrected them likewise. That changed their energies by −0.04 eV at +1. The results include those changes, while the structures are the first cell's. Any other charge takes the change of the nearest one that was repeated. Counting from the valence-band top, the first cell alone gave (+1/0) not settled.", "The level (+1/0) isn't settled: at a charge of 0, no sure result came of the search for a distortion that traps its electron. It isn't known whether the defect can turn negative.", "At a charge of +1, it has 2 Al at 1.99 Å and 4 La at 2.58 to 2.87 Å, where O had 2 Al at 1.90 Å and 4 La at 2.52 to 2.85 Å.", "At a charge of −1 it or the atoms near it can rearrange, but the best such structure that was found misses being stable by 0.69 eV where it comes nearest: it has 1 Al at 1.74 Å and 2 La at 2.17 Å, where O had 2 Al at 1.90 Å and 3 La at 2.52 to 2.68 Å (of which 1 La is now 3.37 Å away and 1 Al is now 2.54 Å away), and lies 0.9 Å off the site.", "These further numbers aren't settled. At a charge of 0 the search for a trapped electron found one that is bound by 0.26 eV, but its atoms hadn't come to rest. The distortion that traps the electron costs 0.71 eV, so that its light would peak at 4.35 eV. With a calculated band mass of 0.75 free-electron masses, a hydrogen-like model would bind the electron at a charge of 0 by roughly 0.014 eV.", "These numbers aren't settled, and are only for information. With the Fermi level at the valence-band top, the formation energy came out at 1.73 eV or less at a charge of 0. A bound isn't a run's energy, but that of the next charge with a weakly bound carrier added.", "H₂ and O₂ are taken as no richer than at 1000 K and 1 bar, and all else is at 0 K. With the Fermi level less than 3.58 eV above the valence-band top its energy is below zero, so it would form until it had pushed the Fermi level back.", "HSE06 often makes so wide a gap too narrow, by a few tenths of an eV or, in the widest, by over 2 eV, so levels may lie further from one edge or both than is given, and one just inside the true gap may be missed. The edges' error also passes into the formation energies of charged states, and of those with a shallow or localised carrier.", "The chemical potentials rest on energies at 0 K in r²SCAN, by our DFT code, of the elements, the host and any competing phases, each relaxed within its symmetry and searched for lower magnetic states in small cells. Those phases were picked from lists of known and predicted crystals by earlier calculations and learned potentials' estimates, so one may have been missed. Unmeasured cells that seem to be only the host with a little of the guest weren't counted."], "on HSE06": ["Our DFT code then relaxed the perfect cell and three of the defect's structures in HSE06, on the same lattice. The perfect cell's atoms moved by up to 0.03 Å, which gained 0.03 eV, and the defect's structures were given the same moves beforehand. The valence-band top and the gap of 5.48 eV are HSE06's by our DFT code for the crystal's own cell, whose atoms were relaxed likewise, but on a k-mesh and with its symmetry kept. That widened the gap by 0.16 eV.", "At each structure's end our DFT code searched for a lower electronic state, with the net spin free. The atoms were held in that search, so it can miss a state that is lower only once they have moved. For the states that count it found none more than 0.03 eV lower.", "With r²SCAN, VASP also relaxed the states that are stable or nearly so in a larger supercell, of 200 atoms whose images lie 14.2 Å apart, and corrected them likewise. That changed their energies by −0.04 eV at +1. HSE06 wasn't run in that cell, and its energies at those charges are given the same changes. Any other charge takes the change of the nearest one that was repeated.", "As the Fermi level rises through the gap, the defect's charge goes from +1 to 0. (+1/0) isn't settled: at a charge of 0, no sure result came of the search for a distortion that traps its electron. It isn't known whether the defect can turn negative.", "Counting from the valence-band top, the study from r²SCAN's energies, in HSE06's gap of 5.32 eV on r²SCAN's structure, has (+1/0) not settled.", "At a charge of +1, it has 2 Al at 2.00 Å and 4 La at 2.55 to 2.90 Å, where O had 2 Al at 1.91 Å and 4 La at 2.50 to 2.87 Å.", "At a charge of −1 it can rearrange, but the best such structure that was found misses being stable by 0.49 eV where it comes nearest: it has 1 Al at 1.73 Å and 2 La at 2.11 to 2.14 Å, where O had 2 Al at 1.91 Å and 3 La at 2.50 to 2.69 Å (of which 1 La is now 3.48 Å away and 1 Al is now 2.63 Å away), and lies 1.0 Å off the site.", "In HSE06 some of the charge is in a band at a charge of 0, so that state is left out.", "The defect's own relaxation in HSE06 gained 0.01 eV at +1 and 0.07 eV at −1.", "These further numbers aren't settled. A state at a charge of 0 isn't counted, since some of the charge is in a band. If it is counted, then by HSE06's own states, at +1, 0 and −1, (+1/0) lies 0.09 eV below the conduction-band bottom. The energy of so spread an electron depends on the cell. At its one k-point, the perfect crystal's lowest empty level lies 0.41 eV above the conduction-band bottom, and the electron gains up to 0.15 eV by exchange with itself.", "HSE06 often makes so wide a gap too narrow, by a few tenths of an eV or, in the widest, by over 2 eV, so levels may lie further from one edge or both than is given, and one just inside the true gap may be missed."], "on DD-RSH-CAM": ["Our DFT code then relaxed the perfect cell and three of the defect's structures in DD-RSH-CAM, on the same lattice. The perfect cell's atoms moved by up to 0.02 Å, which gained 0.02 eV, and the defect's structures were given the same moves beforehand. The valence-band top and the gap of 6.42 eV are DD-RSH-CAM's by our DFT code for the crystal's own cell, whose atoms were relaxed likewise, but on a k-mesh and with its symmetry kept. That widened the gap by 0.10 eV. DD-RSH-CAM's share of exact exchange falls from 100% at short range to 23% at long range, which is the inverse of the crystal's electronic permittivity, and is half way between at 0.3 Å.", "At each structure's end our DFT code searched for a lower electronic state, with the net spin free. The atoms were held in that search, so it can miss a state that is lower only once they have moved. For the states that count it found none more than 0.03 eV lower.", "With r²SCAN, VASP also relaxed the states that are stable or nearly so in a larger supercell, of 200 atoms whose images lie 14.2 Å apart, and corrected them likewise. That changed their energies by −0.04 eV at +1. DD-RSH-CAM wasn't run in that cell, and its energies at those charges are given the same changes. Any other charge takes the change of the nearest one that was repeated.", "As the Fermi level rises through the gap, the defect's charge goes from +1 to 0. (+1/0) isn't settled: at a charge of 0, no sure result came of the search for a distortion that traps its electron. It isn't known whether the defect can turn negative.", "Counting from the valence-band top, the study from r²SCAN's energies, in HSE06's gap of 5.3 eV, has (+1/0) not settled.", "At a charge of +1, it has 2 Al at 2.01 Å and 4 La at 2.56 to 2.89 Å, where O had 2 Al at 1.90 Å and 4 La at 2.51 to 2.86 Å.", "At a charge of −1 it can rearrange, but the best such structure that was found misses being stable by 0.16 eV where it comes nearest: it has 1 Al at 1.72 Å and 2 La at 2.11 to 2.15 Å, where O had 2 Al at 1.90 Å and 3 La at 2.51 to 2.69 Å (of which 1 La is now 3.47 Å away and 1 Al is now 2.67 Å away), and lies 1.0 Å off the site.", "In DD-RSH-CAM some of the charge is in a band at a charge of 0, so that state is left out.", "The defect's own relaxation in DD-RSH-CAM gained 0.02 eV at +1 and 0.08 eV at −1.", "These further numbers aren't settled. A state at a charge of 0 isn't counted, since some of the charge is in a band. If it is counted, then by DD-RSH-CAM's own states, at +1, 0 and −1, (+1/0) lies 0.30 eV below the conduction-band bottom. The energy of so spread an electron depends on the cell. At its one k-point, the perfect crystal's lowest empty level lies 0.48 eV above the conduction-band bottom, and the electron gains up to 0.42 eV by exchange with itself.", "In our tests on oxides of Zn, Cd or main-group metals, DD-RSH-CAM's gap was usually wider than the measured one, in nine of them by 0.7 eV on average. So this gap may be too wide, and levels may lie nearer one edge or both than is given."]}, "run_times": ["HSE06 single point, with a search for lower states, in our DFT code (80 atoms): 320 s on 8 vCPUs (AMD EPYC).", "HSE06 relaxation, with a search for lower states, in our DFT code, 4 runs (80 atoms): 655 to 750 s each on 8 vCPUs (AMD EPYC, Intel Xeon).", "HSE06 band edges of the host in our DFT code (10 atoms): 9 s on 16 vCPUs (AMD EPYC).", "HSE06 relaxation of the host's own cell in our DFT code (10 atoms): 35 s on 8 vCPUs (Intel Xeon).", "HSE06 band edges of the host in our DFT code (10 atoms): 36 s on 8 vCPUs (Intel Xeon).", "DD-RSH-CAM single point, with a search for lower states, in our DFT code (80 atoms): 843 s on 8 vCPUs (Intel Xeon).", "DD-RSH-CAM relaxation, with a search for lower states, in our DFT code, 4 runs (80 atoms): 759 to 1,082 s each on 8 vCPUs (AMD EPYC, Intel Xeon).", "DD-RSH-CAM band edges of the host in our DFT code (10 atoms): 19 s on 16 vCPUs (AMD EPYC).", "DD-RSH-CAM relaxation of the host's own cell in our DFT code (10 atoms): 54 s on 8 vCPUs (Intel Xeon).", "DD-RSH-CAM band edges of the host in our DFT code (10 atoms): 38 s on 8 vCPUs (AMD EPYC).", "HSE06 single point of a reference in our DFT code, 2 runs (2 atoms): 5 to 10 s each on 8 vCPUs (AMD EPYC).", "r²SCAN single point, with a search for lower states, in our DFT code, 2 runs (80 atoms): 48 to 71 s each on 8 vCPUs (AMD EPYC, Intel Xeon).", "r²SCAN single point of a reference in our DFT code, 2 runs (2 atoms): 4 to 9 s each on 8 vCPUs (AMD EPYC)."]}